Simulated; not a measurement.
{"film": "amorphous In–Ga–Zn oxide (In:Ga:Zn = 10:1:1)", "defect": "one added H", "method": "Plane-wave PAW DFT in VASP 6.6.1, with the potentials In_d, Ga_d_GW, Zn, O and H, at 450 eV, in a periodic amorphous cell of about 72 metal atoms, made self-consistent at the one k-point (¼, ¼, ¼). Each run begins with a rough one in PBEsol, which in a charged cell gives a BRMIX warning, as it starts from neutral atoms. Every run is a single point at a structure that r²SCAN relaxed in our DFT code, in a cell that a learned potential had quenched. A defect's structure is a minimum from a search about one site. It needn't be the lowest there, nor its charge the stable one. The cell has one defect for about 100 O, and a uniform background cancels any charge. Its O are matched to the perfect film's by the least movement, which also names any vacant site, and a distance from the defect is from the nearest of that site and its H. r²SCAN and LAK are meta-GGAs, and HSE06 is a screened hybrid. A quadrupole coupling, as NMR sees it, is C_Q = eQV_zz/h, where V_zz is the largest principal value in size of the electric field gradient at the nucleus, with the atoms at rest and no spin. η is that tensor's asymmetry, from 0 to 1, and near 1 the sign of C_Q means little. Q is 2.85783 for ²H, −25.58 for ¹⁷O, 772 for ¹¹⁵In, 107 for ⁷¹Ga and 122 for ⁶⁷Zn, in mb (Pyykkö, Mol. Phys. 116, 1328, 2018), the last good to 8%. The cores are frozen, so their polarisation is left out. The atoms described are any H, any hydroxyl's O, the nearest metal to any H on metal and, where electrons are trapped, the nearby metal or pair of metals whose spheres gain most s electrons in r²SCAN. Beside an H, those must also match the metals that hold the electrons in our DFT code. If that leaves no O or no metal, the most changed one is added, which is that within 4 Å whose 1s level the defect moves most, up or down. In, Ga and Zn count as bonded to O within 2.65, 2.35 and 2.5 Å, and to H within 2.45, 2.2 and 2.25, and H to O within 1.3.", "film's_making": "The film is modelled by 7 cubic, periodic and stoichiometric cells of 177 atoms, with no surface and no hydrogen of their own. A learned potential cooled each from a melt, at 30 K/ps from 1,900 to 700 K, at no pressure. Most compositions were cooled more slowly, but those like this one then tend to crystallise. 1 more of this film's cells was dropped for beginning to crystallise. r²SCAN relaxed the cells to zero pressure, though a cube keeps a shear stress of about 1 GPa, and aged them: it put a vacancy (neutral, and +2) or a proton at each O, or a hydride beside each metal atom, relaxed, undid that and relaxed again, and kept any form that was over 0.04 eV lower with no O–O or metal–metal bond. A wider search can still find lower ones. A sputtered or ALD film isn't made so, and its structure may differ.", "known_errors": "Against PySCF's r²SCAN with all electrons in 11 small molecules, the gradients at In, Ga and Zn were on average 10 to 12% too small with the usual potentials, and 2 to 4% with semicore ones, which free the next s and p shells. With either they were about 4% too small at O, and 3% too large at H. In four cells of amorphous InGaZnO₄, semicore potentials raised In's by 10%, Ga's by 9% and Zn's by 4%. No value here is corrected for that. In five defects' cells with the usual potentials, a cutoff of 600 eV or four k-points moved an element's in r²SCAN by under 1% on average. No larger cell was tried, and no second code has repeated a film.", "lab_check": "Against seven measured couplings of Zn, Ga and O in crystalline oxides and hydroxides, r²SCAN's median miss was 20%, which misses our bar of 15%, LAK's 20% and HSE06's 18%. r²SCAN's were 20 to 26% too small at three Ga, 43% at the one Zn, and up to 17% too large at three O. With semicore potentials, which we tried afterwards, its median miss was 18%. We found none at In or H, or in a film.", "series": "Quadrupole couplings: added H atoms in amorphous In–Ga–Zn oxide (In:Ga:Zn = 10:1:1)", "cell": {"name": "cell 5, site 176", "atoms_with_no_defect": "In60 Ga6 Zn6 O105", "side_Å": 13.35, "film's_density_g/cm³": 6.57}, "charge": "+1", "hydrogen_is": "a hydroxyl", "atoms_within_4_Å_of_the_defect_or_described_below,_by_their_numbers_in_this_cell,_xyz_in_Å": "H 177: 0.00 0.00 0.00; O 90: 0.16 0.08 -0.96; O 176: -0.05 -0.75 1.83; In 8: 0.01 -1.82 -1.92; Ga 63: 1.29 -1.94 1.30; In 46: 0.46 2.22 -1.41; O 143: -0.21 2.92 0.52; O 132: 2.50 -0.53 1.52; O 133: 0.79 -2.91 -0.14; In 55: 1.19 0.62 3.04; O 94: -2.68 0.84 1.81; In 56: -1.99 -1.00 2.54; O 106: -2.92 1.37 -1.12; O 89: 2.55 2.31 -0.80; Zn 69: -2.29 0.53 -2.80; In 40: -1.63 2.57 2.03; In 24: -3.76 0.08 0.20; O 87: -0.92 1.82 -3.18; O 112: 2.21 2.20 2.16; O 86: -1.52 -1.27 -3.28; In 20: 3.52 1.28 0.83; O 155: 1.84 -2.41 -2.58", "about_this_form": ["The film doesn't go back once this defect is undone, so its changes include a lasting rearrangement."], "nuclei": [{"nucleus": "²H of atom 177", "is": "a hydroxyl's H", "neighbours_(and_how_many_O_each_metal_has)": "nearest O at 0.977 and 1.98 Å; its O has In at 2.14 Å (5 O), In at 2.20 Å (6 O)", "C_Q_MHz": {"r²SCAN": 0.259, "LAK": 0.259, "HSE06": 0.261}, "η": {"r²SCAN": 0.09, "LAK": 0.09, "HSE06": 0.09}}, {"nucleus": "¹⁷O of atom 90", "is": "a hydroxyl's O", "neighbours_(and_how_many_O_each_metal_has)": "In at 2.14 Å (5 O), In at 2.20 Å (6 O); H at 0.977 Å", "from_the_defect_Å": 0.98, "in_the_perfect_film": "Ga at 1.89 Å (4 O), In at 2.13 Å (5 O), In at 2.19 Å (6 O)", "moved_from_there_Å": 0.41, "in_the_perfect_film_in_r²SCAN": {"C_Q_MHz": 4.97, "η": 0.38}, "C_Q_MHz": {"r²SCAN": 7.27, "LAK": 6.97, "HSE06": 7.5}, "η": {"r²SCAN": 0.59, "LAK": 0.71, "HSE06": 0.55}}, {"nucleus": "⁷¹Ga of atom 63", "is": "the most changed metal within 4 Å", "neighbours": "O at 1.80, 1.87, 1.87 and 1.88 Å; nearest metal In at 3.09 Å", "from_the_defect_Å": 2.67, "in_the_perfect_film": "O at 1.84, 1.85, 1.85 and 1.89 Å; nearest metal In at 2.91 Å", "moved_from_there_Å": 1.15, "in_the_perfect_film_in_r²SCAN": {"C_Q_MHz": -15.9, "η": 0.13}, "C_Q_MHz": {"r²SCAN": 23.6, "LAK": 23.6, "HSE06": 24.5}, "η": {"r²SCAN": 0.82, "LAK": 0.83, "HSE06": 0.83}}], "other_atoms_within_4_Å": {"columns": "the atom (and its neighbours), its distance from the defect in Å, C_Q in MHz in the perfect film in r²SCAN, the same here in r²SCAN, LAK and HSE06, and η here in r²SCAN", "rows": ["O 176 (In2Ga) 1.98 4.68 3.52 3.30 3.67 0.59", "In 8 (5 O) 2.64 240 205 200 214 0.91", "In 46 (6 O) 2.67 -114 -87 -88 -94 0.84", "O 143 (In3Zn) 2.98 -4.46 -4.25 -4.01 -4.49 0.15", "O 132 (In3Ga) 2.98 -2.85 -1.70 -1.58 -1.74 0.44", "O 133 (In3Ga) 3.02 -3.80 -3.24 -3.03 -3.37 0.69", "In 55 (6 O) 3.32 208 -204 -203 -217 0.97", "O 94 (In3) 3.34 3.35 4.03 3.62 4.32 0.70", "In 56 (5 O) 3.38 167 192 190 201 0.21", "O 106 (In2Zn) 3.41 4.76 4.93 4.54 5.20 0.45", "O 89 (In4) 3.53 -2.62 -2.67 -2.55 -2.82 0.56", "Zn 69 (4 O) 3.66 19.1 18.8 19.1 19.1 0.06", "In 40 (5 O) 3.66 -159 -136 -135 -145 0.43", "In 24 (5 O) 3.77 200 217 213 228 0.47", "O 87 (InZn3) 3.78 -2.08 -1.78 -1.84 -1.87 0.57", "O 112 (In2Zn) 3.79 4.22 4.64 4.29 4.89 0.10", "O 86 (In3Zn) 3.83 2.63 2.43 2.33 2.45 0.29", "In 20 (6 O) 3.84 -153 -205 -204 -217 0.78", "O 155 (In3) 3.98 4.57 4.47 4.05 4.80 0.28"]}, "run_times": ["r²SCAN ground state, with core levels and field gradients, in VASP, 2 runs (177 to 178 atoms): 817 to 831 s each on 16 vCPUs (AMD EPYC).", "LAK ground state, with core levels and field gradients, in VASP (178 atoms): 780 s on 16 vCPUs (Intel Xeon).", "HSE06 ground state, with core levels and field gradients, in VASP (178 atoms): 4,001 s on 16 vCPUs (AMD EPYC)."]}